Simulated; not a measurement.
{"formula": "Eu3Rh4Pb13", "space_group": "Pm-3n", "property": "band gap", "method": {"name": "HSE06, without phonons or spin–orbit coupling", "program": "dft", "known_error": "In our tests HSE06 closed several narrow gaps, of up to 0.3 eV, and an optical one of 0.75 eV. A zero can also be false where the real crystal has a lower symmetry."}, "notes": ["The remaining notes are on the crystal's structure and ground state.", "r²SCAN puts Eu's filled 4f levels too high, which narrows the gap of a compound of divalent Eu or closes it, and its volume can be 5% too small.", "r²SCAN can choose the wrong magnetic order in a metal."], "caution": "The crystal's structure or ground state is in some doubt; see the notes after the results.", "structure": {"cell": {"a": 10.123}, "sites": [["Eu", "6c", 0.25, 0, 0.5], ["Rh", "8e", 0.25, 0.25, 0.25], ["Pb", "2a", 0, 0, 0], ["Pb", "24k", 0, 0.1557, 0.3047]], "relaxed_in": "r²SCAN", "starting_structure": "a calculated one from the Materials Project"}, "values": {"band_gap_eV": 0.0}, "ground_state": {"method": "r²SCAN", "program": "dft", "energy_above_hull_meV_per_atom": 0, "band_gap_eV": 0.0, "band_gap_with_spin_orbit_eV": 0.0, "magnetic_order": "ferrimagnetic", "kind_of_order_is_decided_in_this_method": false}, "notes_on_the_results": {"notes": ["Neither spin has a gap at the Fermi level in HSE06.", "The remaining notes are on the crystal's structure and ground state.", "The magnetic order is undecided, since the lowest states are too close to rank with confidence."]}, "run_times": {"this_property": ["HSE06 single point with band energies, 2 runs (40 atoms, 4 k-points, bands at 10 k-points, spin-polarised): 6.7 to 8.5 min each on 32 vCPUs (Intel Xeon).", "PBEsol+U single point, 2 runs (40 atoms, 2 k-points, spin-polarised): 26 to 33 s each on 4 vCPUs (Intel Xeon).", "PBEsol+U search for the lowest filling of the orbitals (40 atoms, 2 k-points, spin-polarised, light settings): 5.3 min on 4 vCPUs (Intel Xeon).", "Together these used 8.5 vCPU-hours."]}}